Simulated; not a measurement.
{"formula": "La3NpO7", "space_group": "P-1", "property": "magnetic ground state among collinear orders", "method": {"name": "r²SCAN+U (U = 1 eV on Np)", "program": "dft", "known_error": "Our tests don't give its error for the magnetic order of a compound of Np or Pu, and it can choose the wrong order, or give one to a crystal that really has none."}, "notes": ["The moments are spins alone, and a site's is that within a sphere whose radius is about 0.4 of its atom's shortest bond.", "A label such as Np1 counts that element's sites, in the structure's order.", "The values with spin–orbit coupling rest on a further run, with no atom moved and the spins started along c. All the others leave it out. A small change in an actinide's spin doesn't show that the coupling matters little.", "The moments on neptunium are the spins alone, without the orbital moment, which opposes the spin and is usually as large or larger. The real moments on neptunium, and their order, may be quite different, or they may vanish.", "With spin–orbit coupling a gap in r²SCAN+U is usually too narrow, so it needn't be nearer the real one than the gap without."], "caution": "Some of these results are doubtful; see the notes after them.", "values": {"magnetic_order": "ferromagnetic", "kind_of_order_is_decided_in_this_method": false, "net_moment_μB_per_formula_unit": 2.0, "magnetisation_T": 0.13, "site_moments_μB": {"Np1": 1.79, "Np2": 1.78, "O1": -0.08, "O4": -0.08}, "with_spin_orbit": {"sizes_of_spin_moments_μB": {"Np": 1.63}, "net_spin_moment_μB_per_formula_unit": 1.86}, "without_it_on_the_same_k_points": {"sizes_of_spin_moments_μB": {"Np": 1.78}, "net_spin_moment_μB_per_formula_unit": 2.0}, "list_of_orders": [{"order": "spins opposed in none of the Np1–Np2 pairs at 4.05 Å, all of the Np1–Np1 pairs at 6.82 Å and all at 6.84 Å", "energy_meV_per_magnetic_atom": -0.4}, {"order": "spins opposed in none of the Np1–Np2 pairs at 4.05 Å, none of the Np1–Np1 pairs at 6.82 Å and all at 6.84 Å", "energy_meV_per_magnetic_atom": -0.3}, {"order": "spins opposed in none of the Np1–Np2 pairs at 4.05 Å, all of the Np1–Np1 pairs at 6.82 Å and none at 6.84 Å", "energy_meV_per_magnetic_atom": -0.2}, {"order": "parallel spins", "energy_meV_per_magnetic_atom": 0}, {"order": "spins opposed in all of the Np1–Np2 pairs at 4.05 Å, all of the Np1–Np1 pairs at 6.82 Å and all at 6.84 Å", "energy_meV_per_magnetic_atom": 4.5}]}, "structure": {"cell": {"a": 6.822, "b": 6.842, "c": 8.103, "alpha": 89.66, "beta": 73, "gamma": 81.48}, "sites": [["La", "2i", 0.0018, 0.538, 0.2511], ["La", "2i", 0.4668, 0.2691, 0.3776], ["La", "2i", 0.4941, 0.2529, 0.8854], ["Np", "1a", 0, 0, 0], ["Np", "1b", 0, 0, 0.5], ["O", "2i", 0.0629, 0.279, 0.0175], ["O", "2i", 0.0813, 0.2945, 0.4528], ["O", "2i", 0.095, 0.878, 0.2243], ["O", "2i", 0.3087, 0.9293, 0.4688], ["O", "2i", 0.3464, 0.9363, 0.8832], ["O", "2i", 0.3625, 0.448, 0.1511], ["O", "2i", 0.3621, 0.436, 0.6677]], "relaxed_in": "r²SCAN+U (U = 1 eV on Np)", "starting_structure": "a guess, made by putting other elements into another crystal's structure, and relaxing or resizing it with learned potentials"}, "ground_state": {"method": "r²SCAN+U", "program": "dft", "energy_above_hull_meV_per_atom": 0}, "notes_on_the_results": {"notes": ["By their coarse meshes of k-points, the list's energies can be several meV off.", "The magnetic order is undecided, since the lowest states are too close to rank with confidence. One of them has opposed spins and no net moment, and the values are for another.", "No state is clearly lower than this one, of those found from 13 collinear starts. The list's distances and energies, per Np, are from rougher runs with fewer k-points, on the structure relaxed from parallel spins. With the full k-points, and relaxed only where that promised a gain, the best other state lies 0.2 meV per Np lower. That is so slight that parallel spins are shown by convention. The gap depends on the order: in r²SCAN+U and on the same k-points, another state, with opposed spins and no net moment, has a gap that is 0.09 eV wider. The list leaves out further states, from +2.2 up.", "The electrons with a U may settle in several states, and this is the lowest that a search found in this cell."]}}